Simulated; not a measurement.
{"formula": "Li2Ti6O13", "space_group": "C2/m", "property": "dielectric response", "method": {"name": "r²SCAN perturbation theory, at 0 K", "program": "dft", "known_error": "In our tests against measurements, in r²SCAN, electronic permittivities under 5, in transition metals' compounds, were typically 10% off (4 crystals), and static ones from 20 to 40 were 16% off (20, mostly measured at room temperature)."}, "notes": ["The indices and the reflectance, at normal incidence, hold well below the gap and above the vibrations, and the polarisability is by Clausius and Mossotti's relation. A single permittivity is a mean over directions, and the single index and the reflectance follow from the mean electronic permittivity. The principal indices are listed lowest first, and the birefringence is their spread.", "Tensors have x along a and y in the plane of a and b, and a Born tensor is that of the atom at its site's listed position, with a row for each direction of the field. An element's sites are numbered in the structure's order.", "The listed frequencies are harmonic, at Γ and transverse, with each degenerate set given once. Stability away from Γ wasn't calculated.", "The remaining notes are on the crystal's structure and ground state.", "In a wide-gap oxide of Ti, V, Nb, Ta, Mo or W, the gap in r²SCAN is typically 0 to 15% below the measured edge of absorption, by our tests."], "caution": "Some of these results are doubtful; see the notes after them.", "structure": {"cell": {"a": 15.377, "b": 3.743, "c": 9.163, "beta": 99.5}, "sites": [["Li", "4i", 0.049, 0, 0.7527], ["Ti", "4i", 0.115, 0, 0.0939], ["Ti", "4i", 0.167, 0, 0.4354], ["Ti", "4i", 0.2295, 0, 0.7711], ["O", "2a", 0, 0, 0], ["O", "4i", 0.0736, 0, 0.2879], ["O", "4i", 0.1292, 0, 0.6129], ["O", "4i", 0.1584, 0, 0.9049], ["O", "4i", 0.2389, 0, 0.2432], ["O", "4i", 0.2958, 0, 0.5725], ["O", "4i", 0.3531, 0, 0.8878]], "relaxed_in": "r²SCAN", "starting_structure": "a measured one from the Crystallography Open Database"}, "values": {"static_permittivity": 29.3, "electronic_permittivity": 4.65, "ionic_permittivity": 24.7, "refractive_index": 2.16, "principal_refractive_indices": [2.015, 2.176, 2.272], "birefringence": 0.257, "reflectance_below_the_gap": 0.134, "electronic_polarisability_Å3_per_formula_unit": 34.1, "static_permittivity_tensor": [[15.0, 0, -0.3], [0, 30.2, 0], [-0.3, 0, 42.7]], "electronic_permittivity_tensor": [[4.07, 0, 0.08], [0, 4.73, 0], [0.08, 0, 5.16]], "born_charges_e": [{"site": "Li", "mean": 1.15, "tensor": [[1.67, 0, -0.04], [0, 0.75, 0], [-0.08, 0, 1.04]]}, {"site": "Ti1", "mean": 6.41, "tensor": [[6.1, 0, 0.82], [0, 6.34, 0], [-0.13, 0, 6.78]]}, {"site": "Ti2", "mean": 4.78, "tensor": [[2.64, 0, 0.44], [0, 5.17, 0], [0.52, 0, 6.54]]}, {"site": "Ti3", "mean": 5.06, "tensor": [[4.24, 0, -0.77], [0, 5.35, 0], [0.09, 0, 5.58]]}, {"site": "O1", "mean": -3.29, "tensor": [[-6.42, 0, -2.7], [0, -0.84, 0], [-2.14, 0, -2.61]]}, {"site": "O2", "mean": -2.49, "tensor": [[-2.07, 0, -0.84], [0, -1.08, 0], [-0.72, 0, -4.33]]}, {"site": "O3", "mean": -2.37, "tensor": [[-1.57, 0, 0.21], [0, -0.98, 0], [-0.06, 0, -4.54]]}, {"site": "O4", "mean": -2.76, "tensor": [[-3.05, 0, 2.2], [0, -1.1, 0], [2.36, 0, -4.14]]}, {"site": "O5", "mean": -2.69, "tensor": [[-1.56, 0, -0.19], [0, -4.47, 0], [-0.09, 0, -2.02]]}, {"site": "O6", "mean": -2.56, "tensor": [[-1.34, 0, 0.05], [0, -4.35, 0], [-0.13, 0, -1.99]]}, {"site": "O7", "mean": -2.89, "tensor": [[-1.85, 0, -0.51], [0, -5.21, 0], [-0.67, 0, -1.62]]}], "infrared_active_frequencies_cm-1": [109, 117, 117, 177, 178, 202, 231, 234, 263, 266, 281, 284, 306, 313, 337, 359, 386, 429, 430, 464, 476, 484, 512, 551, 568, 638, 674, 735, 768, 934], "permittivity_that_each_adds": [1.9, 1.86, 0.3, 0.45, 2.15, 0.0, 6.05, 0.19, 1.0, 1.03, 0.7, 1.6, 0.62, 0.28, 0.15, 0.1, 0.49, 3.03, 0.81, 0.05, 0.3, 0.01, 0.39, 0.01, 0.33, 0.01, 0.57, 0.22, 0.04, 0.03], "other_optical_frequencies_cm-1": [114, 114, 124, 171, 174, 186, 208, 211, 228, 259, 281, 282, 296, 315, 347, 363, 382, 404, 415, 445, 457, 481, 521, 583, 599, 624, 658, 684, 773, 854], "highest_polar_longitudinal_frequency_cm-1": 970}, "ground_state": {"method": "r²SCAN", "program": "dft", "energy_above_hull_meV_per_atom": 27, "magnetic_order": "none"}, "notes_on_the_results": {"notes": ["The k-mesh may be coarse for the vibrations. It wasn't refined further, since a small error in their forces would change the static permittivity by under 4%.", "Of the 24.7 that the ions add to the mean permittivity, 6.05 comes from the vibration at 231 cm⁻¹ (kinetic energy 55% O and 45% Ti), 3.03 from that at 429 cm⁻¹ (87% O and 13% Ti) and 2.15 from that at 178 cm⁻¹ (62% Ti, 27% O and 11% Li). The lowest vibration that adds 0.1 or more is at 109 cm⁻¹ (60% Ti, 22% Li and 18% O), and adds 1.90. The polar vibrations' mean frequency, weighted by what each adds and taken over inverse squares, is 200 cm⁻¹.", "The lowest optical vibration's kinetic energy is 60% Ti, 22% Li and 18% O, and the highest one's 84% O and 15% Ti.", "The structure's symmetry forbids piezoelectricity."]}, "run_times": {"this_property": ["r²SCAN DFPT Γ-point phonons, permittivity and Born charges with their ground state (21 atoms, 36 k-points, further k-points of its own for the field's response): 48 s on 16 vCPUs (AMD EPYC)."]}}